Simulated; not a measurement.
{"formula": "TmAl3C3", "space_group": "P6_3/mmc", "property": "point defect", "of": {"defect": "Al vacancy", "site": ["Al", "4f", "1/3", "2/3", 0.6329]}, "method": {"name": "HSE06 supercell at one k-point, with the atoms held where r²SCAN left them after a search in PBEsol, and corrected for its size", "program": "VASP 6.6.1, with our DFT code for the band gap and the permittivities, and pydefect 0.10.1 for the correction"}, "notes": ["At a charge of −1 or above, the vacancy's holes can bond the anions around it in many ways. So further starting structures brought those anions together, or moved one towards the empty site. The most promising new structures, if any, were also relaxed in r²SCAN, and count where it finds them clearly lower. A still lower one isn't ruled out.", "The remaining notes are on the crystal's structure and ground state.", "Tm is calculated as trivalent, with its 4f electrons held in the core, so their moment and levels are left out. Its PAW file is pslibrary's, regenerated with an added f projector that was set by agreement with VASP.", "Tm's empty 4f level may really lie below the conduction band, and narrow the gap."], "caution": "Some of these results are doubtful; see the notes after them.", "structure": {"cell": {"a": 3.398, "c": 17.126}, "sites": [["Tm", "2a", 0, 0, 0], ["Al", "2c", "1/3", "2/3", 0.25], ["Al", "4f", "1/3", "2/3", 0.6329], ["C", "2d", "1/3", "2/3", 0.75], ["C", "4f", "1/3", "2/3", 0.0913]], "relaxed_in": "r²SCAN", "starting_structure": "a calculated one from the Materials Project"}, "values": {"host_band_gap_eV": 0.69}, "ground_state": {"method": "r²SCAN", "program": "our DFT code", "energy_above_hull_meV_per_atom": 0, "magnetic_order_without_4f_moments": "none"}, "notes_on_the_results": {"notes": ["Charges from +3 to −3 were calculated, in a supercell of 126 atoms whose images lie 10.2 Å apart. There, at one mean-value k-point, away from Γ, VASP relaxed 30 defect structures with PBEsol, and then, with r²SCAN, the best at each charge that the defect held. A relaxation stops, often at its first step in the second functional, once it is predicted to gain under 4 meV more in the first or 8 meV in the second, and that gain is counted. One that runs out of steps may have up to 50 meV left. The size correction (after Kumagai and Oba) uses a static permittivity of 21 to over 200 by axis. Of two sites it is on the one that is lowest at a charge of −3, by 1.35 eV in PBEsol. Its other charges were started only there, and on another site its levels may differ.", "VASP then ran HSE06 on five of the defect's structures and on the perfect cell, with the atoms held. Those are the states that were stable in r²SCAN or might become so, and the hybrid hasn't tested any other charge. The valence-band top is the perfect cell's highest level, moved by r²SCAN's step from its k-point to the true top, and the gap of 0.7 eV is HSE06's by our DFT code. The 4f electrons of Tm are held in the core, so any band edge, level or trapping that they would bring is left out.", "As the Fermi level rises through the gap, the defect's charge seems to go from +3 to −3. (+3/−3) isn't settled: at a charge of 0, a further hole may well be held like the one before it, but this method can't show by how much. The charge of +3 may not be stable at all, since the state at a charge of −2 may lie lower.", "Counting from the valence-band top, the study from r²SCAN's energies, in the same gap, has (+3/−3) unsettled at 0.29 eV. Not all of that study's levels are settled.", "At a charge of −3, its 4 nearest C (at first 2.01 to 2.09 Å away) move about 0.15 Å outwards. At a charge of +3, one C atom nearby moves 2.4 Å, into the empty site, and then has 3 C at 1.55 Å.", "These further numbers aren't settled. By HSE06's own states, at +3, +2, +1, −1 and −3, (+3/−3) lies 0.32 eV above the valence-band top.", "At a charge of +3 it has in effect become C on Al's site beside a vacancy of C. No barrier to that change was calculated, so a plain vacancy may persist, with other levels. Only the nearest neighbours are listed, so longer bonds may be left out.", "The remaining notes are on the crystal's structure and ground state.", "In r²SCAN, a gap as narrow as this crystal's is often half the real one, or less."], "on_the_method": {"known_error": "This sort of defect wasn't checked systematically, but donors' levels deeper than 0.1 eV were 0.3 eV from measured ones on average, and anion vacancies' 0.5 eV."}}, "run_times": {"this_property": ["Our DFT code, r²SCAN single point (14 atoms, 98 k-points): 6 s on 4 vCPUs (AMD EPYC).", "Our DFT code, HSE06 single point (14 atoms, 128 k-points): 30 s on 16 vCPUs (AMD EPYC).", "Our DFT code, r²SCAN single point with band energies (14 atoms, 162 k-points, bands at 4 k-points): 6 s on 4 vCPUs (AMD EPYC).", "Our DFT code, r²SCAN DFPT Γ-point phonons, permittivity and Born charges with their ground state (14 atoms, 162 k-points, 1,024-point k-mesh for the field's response in a reduced basis, 1,296-point k-mesh for the sum of the electric susceptibility): 2.5 min on 16 vCPUs (AMD EPYC).", "Our DFT code, r²SCAN DFPT Γ-point phonons with their ground state (14 atoms, 675 k-points): 2.9 min on 16 vCPUs (AMD EPYC).", "pydefect, finite-size charge corrections, 46 runs: 3 to 25 s each on 4 vCPUs, summing to 4.4 min.", "Its runs, timed or not, include those on the perfect crystal, and the semilocal search for the defect's structures."]}}